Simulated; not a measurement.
{"formula": "Y6NbO12", "space_group": "R-3", "property": "dielectric response", "method": {"name": "r²SCAN finite displacements for the vibrations and the Born charges, by forces and Berry phases, and PBEsol perturbation theory for the electronic permittivity, at 0 K, in its magnetic order and averaged over that order's domains", "program": "dft", "known_error": "In our tests on magnetic insulators, nearly all with a U, PBEsol's electronic permittivity on its own structures was typically 17% above the measured one (17 crystals, whose mean errors ran from 5 to 40%), and in CrN, where it stood in as it does here, both permittivities were about 35% above those of one measured film."}, "notes": ["The indices and the reflectance, at normal incidence, hold well below the gap and above the vibrations, and the polarisability is by Clausius and Mossotti's relation. A single permittivity is a mean over directions, and the single index and the reflectance follow from the mean electronic permittivity. The principal indices are listed lowest first, and the birefringence is their spread.", "Tensors have x along a and y in the plane of a and b, and a Born tensor is that of the atom at its site's listed position, with a row for each direction of the field. An element's sites are numbered in the structure's order.", "The listed frequencies are harmonic, at Γ and transverse, with each degenerate set given once. Stability away from Γ wasn't calculated.", "The remaining notes are on the crystal's structure and ground state.", "Where the moments lie on non-metals, the gap in r²SCAN can be far narrower than a hybrid functional's.", "r²SCAN can choose the wrong magnetic order, or give one to a crystal that really has none."], "caution": "Some of these results are doubtful; see the notes after them.", "values": {"static_permittivity": 22.8, "electronic_permittivity": 8.33, "ionic_permittivity": 14.4, "refractive_index": 2.89, "principal_refractive_indices": [2.591, 3.022, 3.022], "birefringence": 0.432, "reflectance_below_the_gap": 0.236, "electronic_polarisability_Å3_per_formula_unit": 43.6, "static_permittivity_tensor": [[25.1, 0, 0], [0, 25.1, 0], [0, 0, 18.1]], "electronic_permittivity_tensor": [[9.13, 0, 0], [0, 9.13, 0], [0, 0, 6.71]], "born_charges_e": [{"site": "Y", "mean": 3.81, "tensor": [[4.42, 0.11, -0.73], [0.19, 3.22, -0.64], [-0.06, 0.01, 3.79]]}, {"site": "Nb", "mean": 6.68, "tensor": [[7.38, -0.27, 0], [0.27, 7.38, 0], [0, 0, 5.29]]}, {"site": "O1", "mean": -2.32, "tensor": [[-2.74, 0.14, -0.51], [0.19, -2.13, -0.06], [-0.21, -0.15, -2.08]]}, {"site": "O2", "mean": -2.6, "tensor": [[-2.11, 0.65, -0.1], [0.42, -3.12, 0.82], [-0.31, 0.98, -2.58]]}], "infrared_active_frequencies_cm-1": [136, 146, 182, 194, 197, 230, 271, 278, 320, 329, 346, 363, 380, 396, 457, 497, 537, 554], "permittivity_that_each_adds": [0.02, 1.3, 0.6, 2.65, 0.0, 0.06, 0.47, 2.07, 1.01, 3.25, 1.72, 0.37, 0.06, 0.41, 0.1, 0.05, 0.09, 0.19], "other_optical_frequencies_cm-1": [130, 155, 165, 185, 213, 234, 279, 296, 334, 352, 378, 397, 433, 438, 486, 530, 603, 745], "highest_polar_longitudinal_frequency_cm-1": 576}, "structure": {"cell": {"a": 9.787, "c": 9.3}, "sites": [["Y", "18f", 0.0515, 0.2609, 0.6499], ["Nb", "3a", 0, 0, 0], ["O", "18f", 0.0402, 0.2255, 0.3996], ["O", "18f", 0.0405, 0.1925, 0.8894]], "relaxed_in": "r²SCAN", "starting_structure": "a calculated one from the Alexandria database"}, "ground_state": {"method": "r²SCAN", "program": "dft", "energy_above_hull_meV_per_atom": 25, "magnetic_order": "antiferromagnetic"}, "notes_on_the_results": {"notes": ["Perturbation theory here doesn't take r²SCAN with spin, so the electronic permittivity is PBEsol's, on the same structure. HSE06 gave no electronic permittivity. The response to a field didn't converge with the k-points of our usual mesh, and no finer one was run. So PBEsol stood in for HSE06. In our tests PBEsol+U's value was 8 to 34% above HSE06's in seven magnets, and 81% in one with a narrow gap, so it doesn't compare well with another crystal's in HSE06.", "Of the 14.4 that the ions add to the mean permittivity, 3.25 comes from the vibration at 329 cm⁻¹ (kinetic energy 64% O, 22% Nb and 14% Y), 2.65 from that at 194 cm⁻¹ (63% Y and 35% O) and 2.07 from that at 278 cm⁻¹ (79% O and 20% Y). The lowest vibration that adds 0.1 or more is at 146 cm⁻¹ (74% Y and 19% Nb), and adds 1.30. The polar vibrations' mean frequency, weighted by what each adds and taken over inverse squares, is 242 cm⁻¹.", "The lowest optical vibration's kinetic energy is 92% Y, and the highest one's 100% O.", "With so narrow a gap the electronic permittivity can be far off.", "The structure's symmetry forbids piezoelectricity.", "A comparison in PBEsol, on the crystal relaxed again, gave no result. In PBEsol the crystal has no gap, so it screens a steady field completely. That relaxation, and any run in PBEsol with phonons or Berry phases, count in this record's times, but not in its values.", "The remaining notes are on the crystal's structure and ground state.", "In its magnetic order, a distortion strains the crystal by up to 2.1% and shifts atoms by up to 0.09 Å, which is averaged out in the structure that is given."]}, "run_times": {"this_property": ["r²SCAN finite-difference Γ-point phonons with their ground state (38 atoms, 100 k-points, spin-polarised): 2.5 h on 16 vCPUs (AMD EPYC).", "r²SCAN single point with Berry-phase polarisation, 58 runs (38 atoms, 108 k-points, spin-polarised): 5.7 to 16 min each on 16 vCPUs, summing to 9.2 h.", "HSE06 single point (38 atoms, 18 k-points, spin-polarised): 12 min on 16 vCPUs (AMD EPYC).", "HSE06 DFPT permittivity and Born charges with their ground state (38 atoms, 18 k-points, spin-polarised): 71 min on 32 vCPUs (AMD EPYC).", "PBEsol single point, 3 runs (38 atoms, spin-polarised): from 9 s (24 k-points) to 68 s (196 k-points) on 16 vCPUs (AMD EPYC), summing to 2.0 min.", "PBEsol single point with band energies, 4 runs (38 atoms, spin-polarised): from 46 s (100 k-points, bands at 15 k-points) to 5.5 min (196 k-points, bands at 246 k-points) on 16 vCPUs, summing to 8.6 min.", "PBEsol DFPT permittivity and Born charges with their ground state (38 atoms, 100 k-points, 400-point k-mesh for the field's response in a reduced basis, spin-polarised): 28 min on 32 vCPUs (Intel Xeon).", "PBEsol relaxation, 2 runs (38 atoms, spin-polarised): 1.9 min (100 k-points, 2 steps) and 3.3 min (40 k-points, 9 steps) on 16 vCPUs.", "Together these used 248 vCPU-hours."]}}